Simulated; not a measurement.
{"formula": "Rb2ThCl4F2", "space_group": "C2/m", "property": "refractive index and optical absorption", "method": {"name": "r²SCAN+rVV10 by independent particles, moved to HSE06's gap, without excitons, local fields, phonons or spin–orbit coupling", "program": "dft", "known_error": "In our tests on 54 crystals with direct gaps over 1.2 eV, it missed the refractive index measured below the gap by 3% on average, while Abbe numbers were about a quarter too high, and absorption near the edge was often only half the measured."}, "notes": ["The onsets rest on HSE06's gap, which is too narrow in such halides, and leave out excitons, which lower a real edge and so take back part of that error. In our tests on five, that gap lay from 1.5 eV under the measured edge of absorption to 0.3 above it.", "Coordinates of k are in the reciprocal axes of the conventional cell.", "The remaining notes are on the crystal's structure and ground state.", "The gap of a halide in r²SCAN+rVV10 is typically 25 to 35% too narrow, by our tests."], "structure": {"cell": {"a": 11.575, "b": 7.648, "c": 5.594, "beta": 100.1}, "sites": [["Rb", "4i", 0.3361, 0, 0.6818], ["Th", "2a", 0, 0, 0], ["Cl", "8j", 0.1076, 0.2613, 0.7891], ["F", "4i", 0.1451, 0, 0.2983]], "relaxed_in": "r²SCAN+rVV10", "starting_structure": "a calculated one, made by putting other elements into a structure from the Materials Project or the Crystallography Open Database and relaxing it with the learned potential PET-OMat"}, "values": {"refractive_index_at_long_wavelengths": 1.64, "electronic_permittivity": 2.7, "refractive_index_at_589_nm": 1.66, "refractive_index_at_589_nm_by_polarisation": {"at 48° from c": 1.62, "at 37° from a": 1.68, "along b": 1.7}, "birefringence_at_long_wavelengths": 0.073, "birefringence_at_589_nm": 0.08, "abbe_number": 49, "onset_of_direct_absorption_at_1_per_μm_eV": 6.66, "onset_above_band_gap_eV": 0.34, "onset_of_direct_absorption_at_10_per_μm_eV": 6.87, "direct_absorption_at_589_nm_per_μm": 0, "efficiency_of_an_ideal_solar_cell_0.5_μm_thick_by_direct_absorption_percent": 0.0}, "ground_state": {"method": "r²SCAN+rVV10", "program": "dft", "energy_above_hull_meV_per_atom": 70, "magnetic_order": "none"}, "notes_on_the_results": {"notes": ["Every transition is moved up by 0.93 eV, which makes the least direct gap 6.47 eV, as in HSE06. The band gap in HSE06 is 6.32 eV, and without phonons nothing is absorbed between the two.", "The transition across r²SCAN+rVV10's least direct gap, at the zone-boundary point k = (0, 0, 0.5), is forbidden or nearly so: its Kane energy 2|p|²/m is under 0.01 eV. The first transition at that point whose mean Kane energy is 1 eV or more lies 0.80 eV higher.", "Some polarisation reaches 1 per μm at 6.61 eV, and at 6.84 eV all of them do, a spread of 0.23 eV. The first polarisation lies at 39° from a and the last at 44° from c, 85° apart.", "Up to 13 eV, the mean ε₂, smoothed by 0.1 eV, has peaks of 2.5 at 8.6 eV, 5.1 at 10.5 eV and 3.4 at 11.4 eV."]}, "run_times": {"this_property": ["HSE06 single point with band energies (9 atoms, 36 k-points, bands at 4 k-points): 17 s on 16 vCPUs (AMD EPYC).", "r²SCAN+rVV10 single point with independent-particle optics (9 atoms, 64 k-points, 96 bands, k·p interpolation between the k-points): 65 s on 4 vCPUs (Intel Xeon).", "r²SCAN+rVV10 single point with independent-particle optics (9 atoms, 64 k-points, 1 k-point for the optics, 40 empty bands): 29 s on 4 vCPUs (Intel Xeon).", "Together these used 11 vCPU-minutes."]}}